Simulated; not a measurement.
{"formula": "SrIr4In2Ge4", "space_group": "I-42m", "property": "effective masses", "method": {"name": "r²SCAN without spin–orbit coupling or phonons, as the bare bands' conductivity masses, averaged over each edge's carriers at 300 K", "program": "The DFT code and BoltzTraP2 26.3.1", "known_error": "In our tests against HSE06 with spin–orbit coupling, r²SCAN's mean masses were 8% off for the electrons of 12 semiconductors and 13% off for the holes of nine, which were mostly too light."}, "notes": ["A carrier's mass is the harmonic mean over directions.", "The distance to the next band is the least at one k-point, among the states within 0.1 eV of the edge.", "Spin–orbit coupling on its heavy atoms can change the masses markedly.", "Coordinates of k are in the reciprocal axes of the conventional cell.", "The remaining notes are on the crystal's structure and ground state.", "In an intermetallic compound, boride, carbide or silicide of a transition metal, the gap in r²SCAN can be too wide as well as too narrow."], "values": {"electron_mass_mₑ": 0.94, "electron_masses_by_direction_mₑ": {"in the ab plane": 0.78, "along c": 1.6}, "electron_density_of_states_mass_mₑ": 3.0, "effective_density_of_conduction_states_at_300_K_per_cm3": 1.3e+20, "conduction_bottom_at": "near k = (0.29, 0, 0.04)", "distance_to_the_next_conduction_band_eV": 0.0, "hole_mass_mₑ": 0.32, "hole_masses_by_direction_mₑ": {"in the ab plane": 0.43, "along c": 0.21}, "hole_density_of_states_mass_mₑ": 0.52, "effective_density_of_valence_states_at_300_K_per_cm3": 9.4e+18, "valence_top_at": "zone-boundary point k = (0.5, 0.5, 0)", "distance_to_the_next_valence_band_eV": 0.42}, "structure": {"cell": {"a": 6.957, "c": 8.74}, "sites": [["Sr", "2a", 0, 0, 0], ["Ir", "8i", 0.1573, 0.1573, 0.3969], ["In", "4c", 0, 0.5, 0], ["Ge", "8i", 0.1832, 0.1832, 0.6931]], "relaxed_in": "r²SCAN", "starting_structure": "a calculated one, made by putting other elements into a structure from the Materials Project or the Crystallography Open Database and relaxing it with the learned potential PET-OMat"}, "ground_state": {"method": "r²SCAN", "program": "dft", "energy_above_hull_meV_per_atom": 0, "magnetic_order": "none"}, "run_times": {"this_property": ["r²SCAN single point with band energies, 2 runs (11 atoms, 5×5×5 k-mesh): 12 s (bands at 1 k-point) and 21 s (bands at 40 k-points) on 4 vCPUs (AMD EPYC).", "r²SCAN single point with band energies, 5 runs (11 atoms, 5×5×5 k-mesh): from 20 s (bands at 136 k-points) to 28 s (bands at 248 k-points) on 16 vCPUs (AMD EPYC), summing to 2.1 min.", "BoltzTraP2, band interpolation and Boltzmann transport (11 atoms, 4 bands, 608 irreducible k-points): 17 s on 4 vCPUs (Intel Xeon).", "Together these used 36 vCPU-minutes."]}}